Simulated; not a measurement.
{"formula": "Ca2Cu3O5", "space_group": "Cmmm", "property": "magnetic ground state among collinear orders", "method": {"name": "r²SCAN", "program": "dft", "known_error": "On insulators without a U in our tests, it told rightly whether a magnet has a net moment or is an antiferromagnet in 124 of 135, missed measured ordered moments by 0.4 μB on average, and gave an order to 9 of 22 that really have none."}, "notes": ["The moments are spins alone, and a site's is that within a sphere whose radius is about 0.4 of its atom's shortest bond.", "A label such as Cu1 counts that element's sites, in the structure's order."], "caution": "Some of these results are doubtful; see the notes after them.", "values": {"magnetic_order": "antiferromagnetic", "kind_of_order_is_decided_in_this_method": true, "net_moment_μB_per_formula_unit": 0.0, "site_moments_μB": {"Cu1": [0.48, -0.48], "Cu2": [0.51, -0.51], "O2": [0.07, -0.07]}, "list_of_orders": [{"order": "the ground state's order (spins opposed in half of the Cu2–Cu2 pairs at 2.72 Å, all of the Cu1–Cu1 pairs at 3.19 Å, all of the Cu1–Cu2 pairs at 3.81 Å, all of the Cu1–Cu1 pairs at 3.85 Å and all of the Cu2–Cu2 pairs at 3.85 Å)", "energy_meV_per_magnetic_atom": -75}, {"order": "spins opposed in half of the Cu2–Cu2 pairs at 2.72 Å, none of the Cu1–Cu1 pairs at 3.19 Å, all of the Cu1–Cu2 pairs at 3.81 Å, all of the Cu1–Cu1 pairs at 3.85 Å and all of the Cu2–Cu2 pairs at 3.85 Å", "energy_meV_per_magnetic_atom": -71}, {"order": "parallel spins (0.2 μB on only 1/3 of the Cu)", "energy_meV_per_magnetic_atom": 0}]}, "structure": {"cell": {"a": 3.857, "b": 19.075, "c": 3.193}, "sites": [["Ca", "4i", 0, 0.1005, 0], ["Cu", "2c", 0.5, 0, 0.5], ["Cu", "4j", 0, 0.3004, 0.5], ["O", "2d", 0, 0, 0.5], ["O", "4j", 0, 0.2, 0.5], ["O", "4j", 0, 0.3999, 0.5]], "relaxed_in": "r²SCAN", "starting_structure": "a calculated one, made by putting other elements into a structure from the Materials Project or the Crystallography Open Database and relaxing it with the learned potential PET-OMat"}, "ground_state": {"method": "r²SCAN", "program": "dft", "energy_above_hull_meV_per_atom": 28}, "notes_on_the_results": {"notes": ["By their coarse meshes of k-points, the list's energies can be several meV off.", "Learned potentials relaxed some other structures of this formula and put them higher, and DFT didn't calculate them, so one may still be lower.", "Spins are opposed in half of the Cu2–Cu2 pairs at 2.72 Å and in all of the Cu1–Cu1 pairs at 3.19 Å. The pairs that O bridges at over 140° are Cu–O–Cu at 3.81 Å (180°) and 3.86 Å (179 to 180°), all opposed.", "This is the lowest state found from 14 collinear starts. The list's distances and energies, per Cu, are from rougher runs with fewer k-points, on the structure relaxed from parallel spins. With the two compared states relaxed and with the full k-points, this state lies 78 meV per Cu below parallel spins. The list leaves out the state without moments, which lies at +2.5. In the list, the state at 0 is a metal.", "Without a U, the gap in r²SCAN of a compound with moments on an open d shell can be several times too narrow."]}}